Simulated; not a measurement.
{"formula": "TiVAl", "space_group": "P6_3/mmc", "property": "optical response and colour of a metal", "method": {"name": "r²SCAN", "program": "dft", "known_error": "In our tests on 21 metals, its reflectance near 633 nm missed the measured one by 4 percentage points in the median, but by 19 to 28 in copper, TiN and AuAl₂, and in an earlier test by 38 in VN."}, "notes": ["The spectrum is that of independent particles, without local fields or spin–orbit coupling. The free electrons' damping isn't calculated, but taken as 0.1 eV. The transitions between bands are smeared by 0.1 eV, and their lifetimes, which would smooth peaks and dips, are left out.", "A reflectance is a flat surface's at normal incidence, and the colour is that of its mirror reflection in daylight. They and ε are means over polarisations. The film is free-standing and has that mean ε, and the sunlight is AM1.5G. The sphere is far smaller than the wavelength, and a value for a range is a mean over photon energy.", "These are the figures of the magnetic order that is given, and can change much with that order. The plasma energy and colour can be far off if the moments are false.", "The lowest plasmon is taken as the first energy at which ε₁ rises through zero with an ε₂ under 2, or under 5 if that zero is sharp. The strongest peak of energy loss can lie far higher. Over 8 eV ε₁ often grazes zero, so the plasmon can be many eV wide, and another zero could have counted. Its energy hasn't been tested against measurement.", "The remaining notes are on the crystal's structure and ground state.", "r²SCAN can give a metal moments that are too large, or that the real one lacks, and can choose the wrong order.", "r²SCAN's large moments on V made several metals' volumes over 5% too large in our tests."], "values": {"unscreened_plasma_energy_of_free_electrons_eV": 1.05, "polarisation_of_plasmon_and_onset": "none, as they are those of the mean ε", "lowest_plasmon_eV": 17.25, "interband_onset_eV": null, "reflectance_percent": {"450 nm": 54, "550 nm": 59, "633 nm": 56, "650 nm": 55}, "permittivity_at_633_nm": {"ε1": 13, "ε2": 30}, "interband_ε2": {"0.5 eV": 38, "0.75 eV": 25, "1 eV": 21, "1.25 eV": 26, "1.5 eV": 29, "2 eV": 32, "3 eV": 17, "5 eV": 5.8}, "colour_CIELAB": {"L*": 81, "a*": -1, "b*": 4, "C*": 5}, "sunlight_absorbed_by_an_opaque_piece_percent": 45, "daylight_through_a_10_nm_film_percent": 16, "width_of_hyperbolic_range_eV": 0.0, "absorption_of_a_small_sphere_in_water_um2_per_um3": {"400 to 700 nm": 12, "700 to 1350 nm": 3.0}, "mean_interband_ε2_from_800_to_2500_nm": 26}, "structure": {"cell": {"a": 4.463, "c": 5.414}, "sites": [["Ti", "2a", 0, 0, 0], ["V", "2c", "1/3", "2/3", 0.25], ["Al", "2d", "1/3", "2/3", 0.75]], "relaxed_in": "r²SCAN", "starting_structure": "a calculated one from the Open Quantum Materials Database"}, "ground_state": {"method": "r²SCAN", "program": "dft", "energy_above_hull_meV_per_atom": 46, "magnetic_order": "antiferromagnetic"}, "notes_on_the_results": {"notes": ["The free electrons' plasma energy is 1.05 eV (1.1 across c and 1.0 along c). The mean ε₁ first rises through zero at 2.63 eV, but with an ε₂ of 19 that is too damped to count as a plasmon. The lowest zero that is sharp, or has little loss, is the plasmon at 17.25 eV.", "Up to 8 eV, the mean ε₂ of the transitions between bands has a local peak of 34 at 2.1 eV. It is already over 1 at 0.3 eV, the lowest energy that is looked at, so no onset is given. A clear window, in which it stays under 1 just above the plasmon, is looked for only where the plasmon lies under 5 eV.", "At 633 nm, depending on the polarisation, it reflects 55% across c and 58% along c, a contrast of 3 points.", "The absorption of a small sphere of it in water has no strong, clear peak between 0.5 and 5 eV, but rises to 87 μm² per μm³ by 5 eV. The sphere's plasmon needs ε₁ near −3.5 and a small ε₂.", "From 5.51 eV to 6.53 eV, ε₁ is negative for one polarisation and positive for another, and that is the widest of several such stretches. But to count as hyperbolic it has to be larger in size than ε₂ in both, and no such range is 0.05 eV wide. Within that stretch it comes nearest at 6.28 eV, where ε is 2.3 + 6.6i across c and −2.3 + 4.5i along c."]}, "run_times": {"this_property": ["r²SCAN single point with independent-particle optics (6 atoms, 1,089 k-points, 77 bands, k·p interpolation between the k-points, spin-polarised): 99 s on 4 vCPUs (AMD EPYC)."]}}